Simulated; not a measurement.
{"formula": "LiIn2NpBr6", "space_group": "P2_1/c", "property": "relaxed structure and formation energy", "method": {"name": "r²SCAN+U (U = 1 eV on Np)", "program": "dft", "known_error": "On 18 oxides and halides of Np and Pu in our tests, each left out of the fit of its elements' energies, it missed measured formation enthalpies by 0.04 eV per atom on average, but, partly against estimated enthalpies, it put some halides 0.05 to 0.27 too low."}, "notes": ["A learned potential took the relaxation's first steps, and DFT finished it. No distortion of lower symmetry was looked for, except any that an order of spins or orbitals brings, so the crystal may be unstable against one.", "The values with spin–orbit coupling rest on a further run, with no atom moved and the spins started along c. All the others leave it out.", "The hull is built from a list of measured and predicted phases of these elements, in the same method. Most of those were relaxed by a learned potential and then loosely by DFT, which in a few left the potential's cell as it was.", "The energies of the metals with a U, and of O₂, F₂ and Cl₂, each have a shift that is fitted to measured formation enthalpies.", "In our tests on halides, partly against estimated enthalpies, the method favoured trivalent Np too much, by up to 0.25 eV per atom, which bears on the energy above the hull.", "A label such as Br1 counts that element's sites, in the structure's order.", "The formation energy is relative to bcc Li, tetragonal In, Np's fitted energy and solid Br₂.", "Our list of phases has no other structure of this formula, so none was compared.", "The moments on neptunium are the spins alone, without the orbital moment, which opposes the spin and is usually as large or larger. The real moments on neptunium, and their order, may be quite different, or they may vanish.", "Neptunium has no stable isotope, so this crystal is radioactive.", "The formation energy isn't corrected for spin–orbit coupling.", "In our tests on NpO₂ and PuO₂, the gap in r²SCAN+U was 0.9 to 1.4 eV too narrow (against the measured gaps in McCleskey et al., J. Appl. Phys. 113, 013515, 2013).", "With spin–orbit coupling a gap in r²SCAN+U is usually too narrow, so it needn't be nearer the real one than the gap without.", "r²SCAN+U can choose the wrong magnetic order, or give one to a crystal that really has none."], "caution": "Some of these results are doubtful; see the notes after them.", "structure": {"cell": {"a": 7.466, "b": 7.996, "c": 13.142, "beta": 124.13}, "sites": [["Li", "2a", 0, 0, 0], ["In", "4e", 0.2246, 0.0801, 0.749], ["Np", "2d", 0.5, 0, 0.5], ["Br", "4e", 0.135, 0.1997, 0.451], ["Br", "4e", 0.2626, 0.6906, 0.4552], ["Br", "4e", 0.3421, 0.023, 0.2421]], "relaxed_in": "r²SCAN+U (U = 1 eV on Np)", "before_relaxation": {"source": "a calculated one from the Alexandria database", "space_group": "P2_1/c", "cell": {"a": 7.563, "b": 8.014, "c": 13.187, "beta": 124.38}, "sites": [["Li", "2a", 0, 0, 0], ["In", "4e", 0.222, 0.0811, 0.7465], ["Np", "2d", 0.5, 0, 0.5], ["Br", "4e", 0.1424, 0.2013, 0.4512], ["Br", "4e", 0.2574, 0.6969, 0.4536], ["Br", "4e", 0.3422, 0.0226, 0.2432]]}}, "values": {"formation_energy_eV_per_atom": -1.418, "energy_above_hull_meV_per_atom": 36, "band_gap_eV": 2.74, "gap_is_direct": false, "least_direct_gap_eV": 2.77, "density_g_per_cm3": 4.87, "volume_Å3_per_atom": 32.47, "magnetic_order": "ferromagnetic", "kind_of_order_is_decided_in_this_method": false, "net_moment_μB_per_formula_unit": 4.0, "band_gap_with_spin_orbit_eV": 2.6, "dimensions_of_bonding": 3, "is_polar": false, "nearest_neighbours_Å": {"Li–Br": 2.75, "Np–Br": 2.9, "In–Br": 3.28}, "neighbours": {"Li": "6 Br (2 at 2.75, 2 at 2.79 and 2 at 2.82 Å) [LiBr₆ octahedron]", "In": "8 Br at 3.28 to 3.72 Å [1 more Br at 4.38 Å]", "Np": "6 Br at 2.90 Å [NpBr₆ octahedron]", "Br1": "1 Li at 2.82 Å, 1 Np at 2.90 Å and 3 In (1 at 3.35, 1 at 3.55 and 1 at 3.71 Å)", "Br2": "1 Li at 2.79 Å, 1 Np at 2.90 Å and 3 In (1 at 3.35, 1 at 3.58 and 1 at 3.72 Å)", "Br3": "1 Li at 2.75 Å, 1 Np at 2.90 Å and 2 In at 3.28 and 3.31 Å"}, "lowest_mixture_of_other_formulas": [{"formula": "In2NpBr5", "space_group": "Pnma", "share_of_atoms": 0.8, "formation_energy_eV_per_atom": -1.382, "structure_is_from": "Alexandria"}, {"formula": "LiBr", "space_group": "P6_3mc", "share_of_atoms": 0.2, "formation_energy_eV_per_atom": -1.743, "structure_is_from": "the Materials Project"}], "energy_above_that_mixture_meV_per_atom": 36}, "notes_on_the_results": {"notes": ["Through its 6 Br, Li shares faces with 2 In, edges with 4 In, and corners with 2 In and 6 Np. Through its 8 Br, In shares faces with 1 Li and 1 Np, edges with 2 Li, 4 In and 2 Np, and corners with 1 Li, 6 In and 1 Np. Through its 6 Br, Np shares faces with 2 In, edges with 4 In, and corners with 6 Li and 2 In.", "The LiBr in the mixture lies 7 meV per atom below its usual form, which is in space group Fm-3m (COD 9008664).", "The magnetic order is undecided, since the lowest states are too close to rank with confidence. The spins lie 7.5 Å or more apart and hardly couple, so they would be paramagnetic at all but the lowest temperatures.", "Occupations of the f shells' natural orbitals, out of 1 for each spin, with U = 1 eV on Np: Np, majority 1.00 × 3, 0.99, 0.04 × 2, 0.01 and minority 0.04, 0.03 × 2, 0.01 × 3, 0.00. These 5f orbitals are found without spin–orbit coupling, which would mix them, so the real states are combinations of them.", "The electrons with a U may settle in several states, and this is the lowest that a search found in this cell.", "The band gap is indirect, from Γ to the zone-boundary point k = (0.5, 0, 0). Both edges of the gap belong to the majority spin. The least direct gap within one spin lies at the zone-boundary point k = (0.5, 0, 0). Here k is in the reciprocal axes of the conventional cell."]}, "run_times": {"relaxation_and_ground_state": ["The learned potential PET-OMat, first guess at the structure, which DFT may not use (20 atoms): 10 s on 4 vCPUs (Intel Xeon).", "r²SCAN+U single point, 7 runs (20 atoms, spin-polarised): from 42 s (8 k-points, light settings) to 3.5 min (18 k-points) on 4 vCPUs (Intel Xeon), summing to 12 min.", "r²SCAN+U single point, 5 runs (spin-polarised, light settings): from 8 s (20 atoms, 12 k-points) to 60 s (40 atoms, 6 k-points) on 16 vCPUs, summing to 3.2 min.", "r²SCAN+U search for the lowest filling of the orbitals, 2 runs (20 atoms, 4 k-points, spin-polarised, light settings): 77 s to 2.4 min each on 4 vCPUs (Intel Xeon).", "r²SCAN+U relaxation, 5 runs (spin-polarised): from 5.6 min (20 atoms, 72 k-points, 2 steps) to 15 min (40 atoms, 36 k-points, 2 steps) on 16 vCPUs (Intel Xeon), summing to 45 min.", "r²SCAN+U single point with band energies, 4 runs (20 atoms, spin-polarised): from 30 s (72 k-points, bands at 8 k-points) to 2.0 min (72 k-points, bands at 70 k-points) on 16 vCPUs, summing to 4.0 min.", "r²SCAN+U+SOC single point with band energies, 2 runs (20 atoms, 12 k-points): 5.7 min (bands at 19 k-points) and 20 min (with a search for the band edges over many further k-points) on 16 vCPUs.", "Together these used 22 vCPU-hours."]}}